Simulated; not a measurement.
{"formula": "Ba5Ti2N6", "space_group": "P-1", "property": "vacancy", "of": {"defect": "Ba vacancy", "site": ["Ba", "2i", 0.0369, 0.224, 0.047], "charge": 0}, "method": {"name": "r²SCAN supercell, relaxed in a fixed cell", "program": "dft", "known_error": "In 25 pure metals the vacancy's energy was 0.3 eV from the measured one on average and up to 1.1 eV off, and five vacancies other than O's in compounds with a gap were 0.2 to 1.1 eV too low; no alloy or metallic compound was checked, and of magnetic compounds only two oxides, whose O vacancies were 0.3 and 0.9 eV too high."}, "notes": ["It is in a supercell of 78 atoms that repeats every 10.7 Å.", "In the compound the chemical potential of Ba is at most its element's, and wherever it is lower, the vacancy costs less by as much.", "Only the neutral defect was calculated, though in a crystal with a gap a charged one may cost less.", "An element's sites are numbered in the order in which the structure lists them.", "The remaining notes are on the crystal's structure and ground state.", "The gap in r²SCAN is typically 20 to 30% too narrow, by our tests."], "caution": "Some of these results are doubtful; see the notes after them.", "structure": {"cell": {"a": 6.546, "b": 9.455, "c": 9.835, "alpha": 106.36, "beta": 101.71, "gamma": 108.93}, "sites": [["Ba", "2i", 0.0369, 0.224, 0.047], ["Ba", "2i", 0.1588, 0.3626, 0.446], ["Ba", "2i", 0.1934, 0.4834, 0.8593], ["Ba", "2i", 0.2071, 0.9464, 0.3973], ["Ba", "2i", 0.4248, 0.0906, 0.8753], ["Ti", "2i", 0.4452, 0.6529, 0.3081], ["Ti", "2i", 0.469, 0.7426, 0.7081], ["N", "2i", 0.2331, 0.7453, 0.795], ["N", "2i", 0.2432, 0.6623, 0.1491], ["N", "2i", 0.2548, 0.1986, 0.6659], ["N", "2i", 0.2632, 0.0665, 0.1767], ["N", "2i", 0.3746, 0.7175, 0.4964], ["N", "2i", 0.4557, 0.4369, 0.2734]], "relaxed_in": "r²SCAN", "starting_structure": "a calculated one from the Materials Project"}, "values": {"formation_energy_with_its_atom_put_in_its_element_eV": 4.02, "the_same_with_no_atom_moved_eV": 5.43, "element_as": "bcc Ba (space group Im-3m)", "change_of_net_moment_muB": 2.0}, "ground_state": {"method": "r²SCAN", "program": "dft", "energy_above_hull_meV_per_atom": 0, "magnetic_order": "none"}, "notes_on_the_results": {"notes": ["Of the sites that DFT relaxed, the cheapest is Ba1.", "Relaxing moves the nearest atoms: 5 N by 0.09 to 0.31 Å outwards. The only distance that shortens by 0.4 Å or more, to under 3.6 Å, is Ba–N, from 3.67 to 3.16 Å.", "The crystal's gap in r²SCAN is 1.82 eV, and the vacancy leaves 2.0 holes in the valence band or near it.", "Many real oxides, nitrides and halides trap a hole on one or two anions beside a cation's vacancy, and a functional without exact exchange tends to spread it. So such a vacancy's empty levels may lie much deeper in the gap, and nothing here shows that it is a shallow acceptor.", "A learned potential (PET-OMat) gave DFT its first guesses, and found no other low minimum by pushing the atoms around this vacancy. From the undistorted crystal, DFT reached the same energy. 12 further starting structures for DFT, on three of the sites, had a new bond between two of the vacancy's anions. Those gave no clearly lower form. Also relaxed: Ba5 from its first guess, 0.32 eV higher (its largest move is N's 0.36 Å and its shortest new contact is Ba–N at 3.21 Å); Ba3 from its first guess, 0.40 eV higher (its largest move is Ba's 0.42 Å); Ba2, 0.41 eV higher (its largest move is Ba's 0.36 Å); Ba1 from a starting structure with bonded anions, 0.49 eV higher; Ba5 from a starting structure with bonded anions, 0.55 eV higher; Ba4, 0.90 eV higher; Ba3 from a starting structure with bonded anions, 1.03 eV higher; Ba5 from a starting structure with bonded anions, 1.09 eV higher; Ba1 from a starting structure with bonded anions, 1.15 eV higher; Ba5 from a starting structure with bonded anions, 1.22 eV higher; Ba3 from a starting structure with bonded anions, 1.25 eV higher; Ba3 from a starting structure with bonded anions, 1.27 eV higher; and 4 more."]}, "run_times": {"this_property": ["The learned potential PET-OMat, relaxations of a supercell with a vacancy (77 atoms, 5 defect positions): 78 s on 16 vCPUs (Intel Xeon).", "r²SCAN relaxation in a fixed cell, 36 runs (6 k-points): from 26 s (78 atoms, 6 steps) to 3.7 min (77 atoms, spin-polarised, 5 steps) on 16 vCPUs, summing to 68 min.", "r²SCAN single point, 70 runs (77 atoms, spin-polarised): from 30 s (6 k-points) to 2.8 min (12 k-points) on 16 vCPUs, summing to 1.7 h.", "r²SCAN single point, 2 runs (26 atoms): 16 s (18 k-points) and 20 s (36 k-points) on 4 vCPUs.", "Together these used 46 vCPU-hours.", "Its runs, timed or not, include those on the perfect crystal, but not any shared ones behind its element's energy."]}}